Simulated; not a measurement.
{"film": "amorphous In–Ga–Zn oxide (In:Ga:Zn = 2:1:2)", "defect": "one H in an oxygen vacancy", "method": "Plane-wave PAW DFT in VASP 6.6.1, with the potentials In_d, Ga_d_GW, Zn, O and H, at 450 eV, in a periodic amorphous cell of about 72 metal atoms, made self-consistent at the one k-point (¼, ¼, ¼). Each run begins with a rough one in PBEsol, which in a charged cell gives a BRMIX warning, as it starts from neutral atoms. Every run is a single point at a structure that r²SCAN relaxed in our DFT code, in a cell that a learned potential had quenched. A defect's structure is a minimum from a search about one site. It needn't be the lowest there, nor its charge the stable one. The cell has one defect for about 100 O, and a uniform background cancels any charge. Its O are matched to the perfect film's by the least movement, which also names any vacant site, and a distance from the defect is from the nearest of that site and its H. r²SCAN and LAK are meta-GGAs, and HSE06 is a screened hybrid. A quadrupole coupling, as NMR sees it, is C_Q = eQV_zz/h, where V_zz is the largest principal value in size of the electric field gradient at the nucleus, with the atoms at rest and no spin. η is that tensor's asymmetry, from 0 to 1, and near 1 the sign of C_Q means little. Q is 2.85783 for ²H, −25.58 for ¹⁷O, 772 for ¹¹⁵In, 107 for ⁷¹Ga and 122 for ⁶⁷Zn, in mb (Pyykkö, Mol. Phys. 116, 1328, 2018), the last good to 8%. The cores are frozen, so their polarisation is left out. The atoms described are any H, any hydroxyl's O, the nearest metal to any H on metal and, where electrons are trapped, the nearby metal or pair of metals whose spheres gain most s electrons in r²SCAN. Beside an H, those must also match the metals that hold the electrons in our DFT code. If that leaves no O or no metal, the most changed one is added, which is that within 4 Å whose 1s level the defect moves most, up or down. In, Ga and Zn count as bonded to O within 2.65, 2.35 and 2.5 Å, and to H within 2.45, 2.2 and 2.25, and H to O within 1.3. Sites with no such form, which can be most of them, give no value. Two sites that lead to one form count once, and a quantity is over those that have it in all its methods.", "film's_making": "The film is modelled by 7 cubic, periodic and stoichiometric cells of 161 atoms, with no surface and no hydrogen of their own. A learned potential cooled each from a melt, at 10 K/ps from 1,900 to 700 K, at no pressure. 1 more of this film's cells was dropped for beginning to crystallise. r²SCAN relaxed the cells to zero pressure, though a cube keeps a shear stress of about 1 GPa, and aged them: it put a vacancy (neutral, and +2) or a proton at each O, or a hydride beside each metal atom, relaxed, undid that and relaxed again, and kept any form that was over 0.04 eV lower with no O–O or metal–metal bond. A wider search can still find lower ones. A sputtered or ALD film isn't made so, and its structure may differ.", "known_errors": "Against PySCF's r²SCAN with all electrons in 11 small molecules, the gradients at In, Ga and Zn were on average 10 to 12% too small with the usual potentials, and 2 to 4% with semicore ones, which free the next s and p shells. With either they were about 4% too small at O, and 3% too large at H. In four cells of amorphous InGaZnO₄, semicore potentials raised In's by 10%, Ga's by 9% and Zn's by 4%. No value here is corrected for that. In five defects' cells with the usual potentials, a cutoff of 600 eV or four k-points moved an element's in r²SCAN by under 1% on average. No larger cell was tried, and no second code has repeated a film.", "lab_check": "Against seven measured couplings of Zn, Ga and O in crystalline oxides and hydroxides, r²SCAN's median miss was 20%, which misses our bar of 15%, LAK's 20% and HSE06's 18%. r²SCAN's were 20 to 26% too small at three Ga, 43% at the one Zn, and up to 17% too large at three O. With semicore potentials, which we tried afterwards, its median miss was 18%. We found none at In or H, or in a film.", "summary_of": "Quadrupole couplings", "density_g/cm³": 6.03, "cells": 7, "the size of ²H's C_Q at an H on metal at charge +1, in MHz": {"values": 21, "how_many_of_those_are_of_a_form_that": {"leaves a lasting rearrangement of the film": 4, "lies over another that a wider search found at its site": 1}, "mean": {"r²SCAN": 0.061, "LAK": 0.064, "HSE06": 0.063}, "standard_deviation": {"r²SCAN": 0.017, "LAK": 0.018, "HSE06": 0.017}, "least": {"r²SCAN": 0.033, "LAK": 0.035, "HSE06": 0.035}, "most": {"r²SCAN": 0.088, "LAK": 0.091, "HSE06": 0.089}, "mean_by_the_atom's_neighbours,_or_for_a_hydroxyl's_H_by_its_O's": {"GaZn (4 values)": {"r²SCAN": 0.074, "LAK": 0.077}, "InZn (3 values)": {"r²SCAN": 0.062, "LAK": 0.064, "HSE06": 0.063}, "Zn2 (3 values)": {"r²SCAN": 0.053, "LAK": 0.054, "HSE06": 0.055}}}, "the size of ²H's C_Q at an H on metal at charge −1 (with two electrons trapped on metals), in MHz": {"values": 25, "how_many_of_those_are_of_a_form_that": {"is of a sort that in HSE06 is almost never as stable as charge +1, except in Ga-rich films with no In": 25, "is shallow in r²SCAN, and may ionise in a larger cell": 18, "leaves a lasting rearrangement of the film": 5, "lies over another that a wider search found at its site": 12, "relaxes to another structure in HSE06": 1}, "mean": {"r²SCAN": 0.062, "LAK": 0.064, "HSE06": 0.064}, "standard_deviation": {"r²SCAN": 0.019, "LAK": 0.019, "HSE06": 0.019}, "least": {"r²SCAN": 0.03, "LAK": 0.031, "HSE06": 0.032}, "most": {"r²SCAN": 0.101, "LAK": 0.105, "HSE06": 0.102}, "mean_by_the_atom's_neighbours,_or_for_a_hydroxyl's_H_by_its_O's": {"In2 (5 values)": {"r²SCAN": 0.058, "LAK": 0.06, "HSE06": 0.059}, "In2Zn (5 values)": {"r²SCAN": 0.046, "LAK": 0.048, "HSE06": 0.047}, "Zn2 (3 values)": {"r²SCAN": 0.063, "LAK": 0.064, "HSE06": 0.065}}}, "the size of ¹¹⁵In's C_Q at a metal with a share of the trapped electrons at charge −1 (with two electrons trapped on metals), in MHz": {"values": 28, "how_many_of_those_are_of_a_form_that": {"is of a sort that in HSE06 is almost never as stable as charge +1, except in Ga-rich films with no In": 28, "is shallow in r²SCAN, and may ionise in a larger cell": 18, "leaves a lasting rearrangement of the film": 4, "lies over another that a wider search found at its site": 13, "relaxes to another structure in HSE06": 1}, "mean": {"r²SCAN": 258, "LAK": 267, "HSE06": 276}, "standard_deviation": {"r²SCAN": 86, "LAK": 87, "HSE06": 91}, "least": {"r²SCAN": 87, "LAK": 94, "HSE06": 93}, "most": {"r²SCAN": 451, "LAK": 462, "HSE06": 476}, "mean_by_the_atom's_neighbours,_or_for_a_hydroxyl's_H_by_its_O's": {"4 O (13 values)": {"r²SCAN": 248, "LAK": 257, "HSE06": 264}, "4 O and 1 H (3 values)": {"r²SCAN": 228, "LAK": 235, "HSE06": 241}, "5 O (5 values)": {"r²SCAN": 244, "LAK": 252, "HSE06": 261}}}, "the size of ¹¹⁵In's C_Q at the nearest metal to an H on metal at charge +1, in MHz": {"values": 4, "how_many_of_those_are_of_a_form_that": {"leaves a lasting rearrangement of the film": 1}, "mean": {"r²SCAN": 321, "LAK": 317, "HSE06": 337}, "standard_deviation": {"r²SCAN": 103, "LAK": 101, "HSE06": 109}, "least": {"r²SCAN": 224, "LAK": 221, "HSE06": 237}, "most": {"r²SCAN": 430, "LAK": 422, "HSE06": 451}}, "the size of ¹¹⁵In's C_Q at the nearest metal to an H on metal at charge −1 (with two electrons trapped on metals), in MHz": {"values": 10, "how_many_of_those_are_of_a_form_that": {"is of a sort that in HSE06 is almost never as stable as charge +1, except in Ga-rich films with no In": 10, "is shallow in r²SCAN, and may ionise in a larger cell": 8, "leaves a lasting rearrangement of the film": 2, "lies over another that a wider search found at its site": 6, "relaxes to another structure in HSE06": 1}, "mean": {"r²SCAN": 274, "LAK": 272, "HSE06": 287}, "standard_deviation": {"r²SCAN": 111, "LAK": 109, "HSE06": 116}, "least": {"r²SCAN": 154, "LAK": 156, "HSE06": 164}, "most": {"r²SCAN": 501, "LAK": 495, "HSE06": 523}, "mean_by_the_atom's_neighbours,_or_for_a_hydroxyl's_H_by_its_O's": {"4 O and 1 H (3 values)": {"r²SCAN": 319, "LAK": 315, "HSE06": 333}, "5 O and 1 H (7 values)": {"r²SCAN": 254, "LAK": 254, "HSE06": 267}}}, "the size of ¹⁷O's C_Q at the most changed O within 4 Å at charge +1, in MHz": {"values": 21, "how_many_of_those_are_of_a_form_that": {"leaves a lasting rearrangement of the film": 4, "lies over another that a wider search found at its site": 1}, "mean": {"r²SCAN": 3.41, "LAK": 3.21, "HSE06": 3.56}, "standard_deviation": {"r²SCAN": 1.25, "LAK": 1.13, "HSE06": 1.32}, "least": {"r²SCAN": 1.54, "LAK": 1.47, "HSE06": 1.59}, "most": {"r²SCAN": 5.92, "LAK": 5.45, "HSE06": 6.26}}, "the size of ¹⁷O's C_Q at the most changed O within 4 Å at charge −1 (with two electrons trapped on metals), in MHz": {"values": 25, "how_many_of_those_are_of_a_form_that": {"is of a sort that in HSE06 is almost never as stable as charge +1, except in Ga-rich films with no In": 25, "is shallow in r²SCAN, and may ionise in a larger cell": 18, "leaves a lasting rearrangement of the film": 5, "lies over another that a wider search found at its site": 12, "relaxes to another structure in HSE06": 1}, "mean": {"r²SCAN": 3.49, "LAK": 3.28, "HSE06": 3.65}, "standard_deviation": {"r²SCAN": 1.18, "LAK": 1.1, "HSE06": 1.22}, "least": {"r²SCAN": 1.47, "LAK": 1.53, "HSE06": 1.54}, "most": {"r²SCAN": 6.3, "LAK": 5.95, "HSE06": 6.51}, "mean_by_the_atom's_neighbours,_or_for_a_hydroxyl's_H_by_its_O's": {"In3Zn (3 values)": {"r²SCAN": 2.07, "LAK": 1.93, "HSE06": 2.18}, "InGaZn (3 values)": {"r²SCAN": 4.49, "LAK": 4.24, "HSE06": 4.65}, "InZn2 (3 values)": {"r²SCAN": 3.51, "LAK": 3.29, "HSE06": 3.67}, "InZn3 (3 values)": {"r²SCAN": 3.0, "LAK": 2.82, "HSE06": 3.12}}}, "the size of ⁶⁷Zn's C_Q at a metal with a share of the trapped electrons at charge −1 (with two electrons trapped on metals), in MHz": {"values": 5, "how_many_of_those_are_of_a_form_that": {"is shallow in r²SCAN, and may ionise in a larger cell": 4, "leaves a lasting rearrangement of the film": 2, "is of a sort that in HSE06 is almost never as stable as charge +1, except in Ga-rich films with no In": 5, "lies over another that a wider search found at its site": 1}, "mean": {"r²SCAN": 25.1, "LAK": 25.8, "HSE06": 26.0}, "standard_deviation": {"r²SCAN": 9.4, "LAK": 9.6, "HSE06": 9.5}, "least": {"r²SCAN": 13.5, "LAK": 14.0, "HSE06": 14.1}, "most": {"r²SCAN": 35.2, "LAK": 36.2, "HSE06": 36.2}}, "the size of ⁶⁷Zn's C_Q at the nearest metal to an H on metal at charge +1, in MHz": {"values": 8, "how_many_of_those_are_of_a_form_that": {"leaves a lasting rearrangement of the film": 2, "lies over another that a wider search found at its site": 1}, "mean": {"r²SCAN": 21.3, "LAK": 21.7, "HSE06": 21.9}, "standard_deviation": {"r²SCAN": 4.3, "LAK": 4.4, "HSE06": 4.1}, "least": {"r²SCAN": 16.3, "LAK": 16.3, "HSE06": 16.7}, "most": {"r²SCAN": 27.7, "LAK": 28.4, "HSE06": 28.3}}, "the size of ⁶⁷Zn's C_Q at the nearest metal to an H on metal at charge −1 (with two electrons trapped on metals), in MHz": {"values": 7, "how_many_of_those_are_of_a_form_that": {"is of a sort that in HSE06 is almost never as stable as charge +1, except in Ga-rich films with no In": 7, "lies over another that a wider search found at its site": 3, "is shallow in r²SCAN, and may ionise in a larger cell": 3}, "mean": {"r²SCAN": 24.2, "LAK": 24.6, "HSE06": 24.8}, "standard_deviation": {"r²SCAN": 9.4, "LAK": 9.6, "HSE06": 9.8}, "least": {"r²SCAN": 7.8, "LAK": 7.6, "HSE06": 7.6}, "most": {"r²SCAN": 31.6, "LAK": 31.7, "HSE06": 33.3}}, "the size of ⁷¹Ga's C_Q at a metal with a share of the trapped electrons at charge −1 (with two electrons trapped on metals), in MHz": {"values": 8, "how_many_of_those_are_of_a_form_that": {"is of a sort that in HSE06 is almost never as stable as charge +1, except in Ga-rich films with no In": 8, "is shallow in r²SCAN, and may ionise in a larger cell": 7, "leaves a lasting rearrangement of the film": 2, "lies over another that a wider search found at its site": 5, "relaxes to another structure in HSE06": 1}, "mean": {"r²SCAN": 24.0, "LAK": 25.5, "HSE06": 25.1}, "standard_deviation": {"r²SCAN": 4.5, "LAK": 4.5, "HSE06": 4.6}, "least": {"r²SCAN": 15.3, "LAK": 16.8, "HSE06": 16.1}, "most": {"r²SCAN": 28.5, "LAK": 29.7, "HSE06": 29.7}}, "the size of ⁷¹Ga's C_Q at the nearest metal to an H on metal at charge +1, in MHz": {"values": 9, "how_many_of_those_are_of_a_form_that": {"leaves a lasting rearrangement of the film": 1}, "mean": {"r²SCAN": 15.3, "LAK": 15.3, "HSE06": 15.8}, "standard_deviation": {"r²SCAN": 6.9, "LAK": 6.9, "HSE06": 7.0}, "least": {"r²SCAN": 7.0, "LAK": 6.8, "HSE06": 7.3}, "most": {"r²SCAN": 26.0, "LAK": 26.0, "HSE06": 26.6}}, "the size of ⁷¹Ga's C_Q at the nearest metal to an H on metal at charge −1 (with two electrons trapped on metals), in MHz": {"values": 7, "how_many_of_those_are_of_a_form_that": {"is shallow in r²SCAN, and may ionise in a larger cell": 7, "leaves a lasting rearrangement of the film": 3, "lies over another that a wider search found at its site": 3, "is of a sort that in HSE06 is almost never as stable as charge +1, except in Ga-rich films with no In": 7}, "mean": {"r²SCAN": 19.6, "LAK": 19.7, "HSE06": 20.3}, "standard_deviation": {"r²SCAN": 4.8, "LAK": 4.7, "HSE06": 4.8}, "most": {"r²SCAN": 25.9, "LAK": 26.0, "HSE06": 26.8}, "mean_by_the_atom's_neighbours,_or_for_a_hydroxyl's_H_by_its_O's": {"4 O and 1 H (3 values)": {"r²SCAN": 18.5, "LAK": 18.8, "HSE06": 19.2}}}}